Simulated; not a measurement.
{"formula": "Mg2Ga2Al", "space_group": "P4/mbm", "property": "plasma frequency and Fermi velocity", "method": {"name": "r²SCAN", "program": "The DFT code and BoltzTraP2 26.3.1", "known_error": "In our tests on 28 metals, its plasma frequencies missed the measured ones by 13% in the median and were mostly too high, most of all in the magnets Fe and FeSn, at 1.7 and 2.6 times the measured."}, "notes": ["BoltzTraP2 interpolated the bands from 704 irreducible k-points. The sums over the Fermi surface are at 300 K, without spin–orbit coupling. The plasma frequency is Drude's, unscreened. All electrons are taken to have one mean free path λ, which isn't calculated. Correlations that make electrons heavier are left out."], "values": {"plasma_frequency_eV": 7.27, "rms_fermi_velocity_1e5_m_per_s": 10.7, "resistivity_times_mean_free_path_1e-16_ohm_m2": 10.4, "lowest_plasma_frequency_eV": 7.03, "highest_plasma_frequency_eV": 7.71, "resistivity_times_mean_free_path_along_best_axis_1e-16_ohm_m2": 9.8, "resistivity_times_mean_free_path_along_worst_axis_1e-16_ohm_m2": 10.8}, "structure": {"cell": {"a": 6.722, "c": 4.18}, "sites": [["Mg", "4g", 0.1716, 0.6716, 0], ["Ga", "4h", 0.367, 0.867, 0.5], ["Al", "2b", 0, 0, 0.5]], "relaxed_in": "r²SCAN", "starting_structure": "a calculated one from the Alexandria database"}, "ground_state": {"method": "r²SCAN", "program": "dft", "energy_above_hull_meV_per_atom": 43, "magnetic_order": "none"}, "notes_on_the_results": {"notes": ["The plasma frequency is 7.03 eV in the ab plane and 7.71 along c, with a root mean square of 7.27. On their own k-mesh, these sums have 0.34 states per eV and atom at the Fermi level.", "The resistivity times λ is 10.8 × 10⁻¹⁶ Ω m² in the ab plane and 9.80 along c, with a harmonic mean of 10.4."]}, "run_times": {"this_property": ["r²SCAN single point with band energies (10 atoms, 224 k-points, bands at 54 k-points): 16 s on 4 vCPUs (AMD EPYC).", "r²SCAN single point with band energies, 6 runs (10 atoms, 224 k-points): from 6 s (bands at 120 k-points) to 18 s (bands at 704 k-points) on 16 vCPUs (AMD EPYC), summing to 61 s.", "BoltzTraP2, band interpolation and Boltzmann transport, 4 runs (10 atoms, 7 bands): from 10 s (54 irreducible k-points) to 19 s (704 irreducible k-points) on 4 vCPUs (AMD EPYC), summing to 56 s.", "Together these used 21 vCPU-minutes."]}}